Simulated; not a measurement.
{"formula": "MgZn5Ga6", "space_group": "P2/m", "property": "optical response and colour of a metal", "method": {"name": "r²SCAN", "program": "dft", "known_error": "In our tests on 21 metals, its reflectance near 633 nm missed the measured one by 4 percentage points in the median, but by 19 to 28 in copper, TiN and AuAl₂, and in an earlier test by 38 in VN."}, "notes": ["The spectrum is that of independent particles, without local fields or spin–orbit coupling. The free electrons' damping isn't calculated, but taken as 0.1 eV. The transitions between bands are smeared by 0.1 eV, and their lifetimes, which would smooth peaks and dips, are left out.", "A reflectance is a flat surface's at normal incidence, and the colour is that of its mirror reflection in daylight. They and ε are means over polarisations. The film is free-standing and has that mean ε, and the sunlight is AM1.5G. The sphere is far smaller than the wavelength, and a value for a range is a mean over photon energy.", "The lowest plasmon is taken as the first energy at which ε₁ rises through zero with an ε₂ under 2, or under 5 if that zero is sharp. The strongest peak of energy loss can lie far higher. Over 8 eV ε₁ often grazes zero, so the plasmon can be many eV wide, and another zero could have counted. Its energy hasn't been tested against measurement."], "values": {"unscreened_plasma_energy_of_free_electrons_eV": 10.07, "least_unscreened_plasma_energy_over_polarisations_eV": 9.49, "polarisation_of_plasmon_and_onset": "none, as they are those of the mean ε", "lowest_plasmon_eV": 13.44, "interband_onset_eV": null, "reflectance_percent": {"450 nm": 90, "550 nm": 88, "633 nm": 87, "650 nm": 86}, "permittivity_at_633_nm": {"ε1": -45, "ε2": 29}, "interband_ε2": {"0.5 eV": 121, "0.75 eV": 53, "1 eV": 44, "1.25 eV": 37, "1.5 eV": 37, "2 eV": 27, "3 eV": 6.6, "5 eV": 1.4}, "plasmonic_quality_−ε1/ε2_at_633_nm": 1.5, "colour_CIELAB": {"L*": 95, "a*": 0, "b*": -1, "C*": 1}, "sunlight_absorbed_by_an_opaque_piece_percent": 11, "daylight_through_a_10_nm_film_percent": 9, "width_of_hyperbolic_range_eV": 0.0, "absorption_of_a_small_sphere_in_water_um2_per_um3": {"400 to 700 nm": 3.1, "700 to 1350 nm": 1.2}, "mean_interband_ε2_from_800_to_2500_nm": 50}, "structure": {"cell": {"a": 4.842, "b": 5.751, "c": 7.001, "beta": 89.67}, "sites": [["Mg", "1a", 0, 0, 0], ["Zn", "1b", 0, 0.5, 0], ["Zn", "2m", 0.3407, 0, 0.6615], ["Zn", "2n", 0.3327, 0.5, 0.6659], ["Ga", "2j", 0.5, 0.2563, 0], ["Ga", "4o", 0.1658, 0.2534, 0.3365]], "relaxed_in": "r²SCAN", "starting_structure": "a calculated one from the Alexandria database"}, "ground_state": {"method": "r²SCAN", "program": "dft", "energy_above_hull_meV_per_atom": 109, "magnetic_order": "none"}, "notes_on_the_results": {"notes": ["The free electrons' plasma energy is 10.07 eV (10.4 along b, 10.3 at 33° from c and 9.5 at 33° from a). With the transitions between bands, the lowest plasmon lies at 13.44 eV, where the mean ε₁ rises through zero and ε₂, with the free electrons' part, is 0.33.", "The mean ε₂ of the transitions between bands is already over 1 at 0.3 eV, the lowest energy that is looked at, so no onset is given. A clear window, in which it stays under 1 just above the plasmon, is looked for only where the plasmon lies under 5 eV.", "At 633 nm, by axis, ε is −52 + 21i at 35° from c, −51 + 20i along b and −33 + 47i at 35° from a. Depending on the polarisation, the reflectance runs from 79 to 91%, a contrast of 12 points.", "The absorption of a small sphere of it in water has no strong, clear peak between 0.5 and 5 eV, but rises to 36 μm² per μm³ by 5 eV. The sphere's plasmon needs ε₁ near −3.5 and a small ε₂."]}, "run_times": {"this_property": ["r²SCAN single point with independent-particle optics (12 atoms, 300 k-points, 150-point k-mesh for the optics, 135 bands, k·p interpolation between the k-points): 68 s on 16 vCPUs (Intel Xeon)."]}}